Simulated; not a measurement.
{"formula": "Sr3SnBr4F4", "space_group": "P4mm", "property": "electric field gradients and quadrupole couplings", "method": {"name": "r²SCAN", "program": "dft", "known_error": "In our tests on 74 crystals, 83 quadrupole couplings of various elements lay typically 10% from the measured ones, and within 25% four times in five, though small ones can be far off."}, "notes": ["The gradients are for atoms at rest. Vzz is the tensor's principal value of largest size. A coupling is the size of eQVzz/h, for the isotope's tabulated quadrupole moment Q (Stone, IAEA, INDC(NDS)-0833, 2021). A site's number counts its element's sites in the structure's order.", "Spin–orbit coupling is left out, which can move the gradients at and beside Sn. In our tests it moved some heavy elements' by next to nothing, and Bi's in Bi₂Se₃ by over half.", "The remaining notes are on the crystal's structure and ground state.", "The gap of a halide in r²SCAN is typically 25 to 35% too narrow, by our tests."], "values": {"sites": {"Sr1": {"Vzz_1e21_V_per_m2": 2.65, "asymmetry": 0.0, "isotope": "87Sr", "quadrupole_coupling_size_MHz": 19.5, "highest_NQR_line_MHz": 3.25}, "Sr2": {"Vzz_1e21_V_per_m2": 3.05, "asymmetry": 0.0, "isotope": "87Sr", "quadrupole_coupling_size_MHz": 22.5, "highest_NQR_line_MHz": 3.75}, "Sr3": {"Vzz_1e21_V_per_m2": 2.88, "asymmetry": 0.0, "isotope": "87Sr", "quadrupole_coupling_size_MHz": 21.2, "highest_NQR_line_MHz": 3.53}, "Sn": {"Vzz_1e21_V_per_m2": 3.54, "asymmetry": 0.0}, "Br1": {"Vzz_1e21_V_per_m2": -8.09, "asymmetry": 0.0, "Vzz_axis": "along c", "isotope": "79Br", "quadrupole_coupling_size_MHz": 60.4, "highest_NQR_line_MHz": 30.2}, "Br2": {"Vzz_1e21_V_per_m2": -2.92, "asymmetry": 0.0, "Vzz_axis": "along c (towards a neighbouring Sr)", "isotope": "79Br", "quadrupole_coupling_size_MHz": 21.8, "highest_NQR_line_MHz": 10.9}, "Br3": {"Vzz_1e21_V_per_m2": -3.57, "asymmetry": 0.0, "Vzz_axis": "along c (towards a neighbouring Sn)", "isotope": "79Br", "quadrupole_coupling_size_MHz": 26.7, "highest_NQR_line_MHz": 13.3}, "Br4": {"Vzz_1e21_V_per_m2": -3.2, "asymmetry": 0.0, "Vzz_axis": "along c (towards a neighbouring Sr)", "isotope": "79Br", "quadrupole_coupling_size_MHz": 23.8, "highest_NQR_line_MHz": 11.9}, "F1": {"Vzz_1e21_V_per_m2": 2.76, "asymmetry": 0.56}, "F2": {"Vzz_1e21_V_per_m2": 0.036, "asymmetry": 0.64}}}, "structure": {"cell": {"a": 4.177, "c": 15.086}, "sites": [["Sr", "1a", 0, 0, 0], ["Sr", "1a", 0, 0, 0.5011], ["Sr", "1b", 0.5, 0.5, 0.6837], ["Sn", "1b", 0.5, 0.5, 0.1842], ["Br", "1a", 0, 0, 0.2633], ["Br", "1a", 0, 0, 0.7677], ["Br", "1b", 0.5, 0.5, 0.4186], ["Br", "1b", 0.5, 0.5, 0.9178], ["F", "2c", 0.5, 0, 0.0912], ["F", "2c", 0.5, 0, 0.593]], "relaxed_in": "r²SCAN", "starting_structure": "a calculated one, made by putting other elements into a structure from the Materials Project or the Crystallography Open Database and relaxing it with the learned potential PET-OMat"}, "ground_state": {"method": "r²SCAN", "program": "dft", "energy_above_hull_meV_per_atom": 28, "magnetic_order": "none"}, "notes_on_the_results": {"notes": ["By Löwdin's projections, Br1's p orbital along the axis of Vzz holds 1.84 electrons, and the two across it 1.77 each on average; Br3's p orbital along the axis of Vzz holds 1.82 electrons, and the two across it 1.80 each on average; Br4's p orbital along the axis of Vzz holds 1.82 electrons, and the two across it 1.80 each on average. These counts move charge from anions to cations, so they compare only between sites with like neighbours, and to about 0.03 electron. In our tests an imbalance of under 0.2 electron followed the gradient poorly."]}, "run_times": {"this_property": ["r²SCAN single point with electric field gradients (12 atoms, 243 k-points): 24 s on 4 vCPUs (Intel Xeon).", "r²SCAN single point (12 atoms, 243 k-points): 30 s on 4 vCPUs (Intel Xeon).", "Together these used 3.6 vCPU-minutes."]}}